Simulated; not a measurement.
{"formula": "Fr2UBr6", "space_group": "Fm-3m", "property": "band gap", "method": {"name": "HSE06, without phonons or spin–orbit coupling", "program": "dft", "known_error": "We have no test on such magnets, and in our tests on four magnetic dioxides of actinides HSE06 missed the measured gap by 0.3 eV on average."}, "notes": ["The least direct gap is taken within one spin.", "Spin–orbit coupling, which is left out, splits the 5f bands of uranium, and may change this gap markedly.", "The remaining notes are on the crystal's structure and ground state.", "Nearly all the compounds of Fr from which the hull is built are copies of like elements' compounds, so a missing competing phase is likelier than usual.", "The ground state's moments on uranium are the spins alone, without the orbital moments that spin–orbit coupling brings. The real moments on uranium, and their order, may be quite different, or they may vanish.", "r²SCAN+U can choose the wrong magnetic order, or give one to a crystal that really has none."], "caution": "The crystal's structure or ground state is in some doubt; see the notes after the results.", "values": {"band_gap_eV": 3.04, "gap_type": "indirect", "least_direct_gap_eV": 3.16, "least_direct_gap_at": "L", "band_gap_with_spin_orbit_eV": null, "sizes_of_the_largest_moments_within_atomic_spheres_μB": {"U": 1.94}}, "structure": {"cell": {"a": 11.332}, "sites": [["Fr", "8c", 0.25, 0.25, 0.25], ["U", "4a", 0, 0, 0], ["Br", "24e", 0.2462, 0, 0]], "relaxed_in": "r²SCAN+U (U = 1 eV on uranium)", "starting_structure": "a guess, made by putting other elements into another crystal's structure, with its cell estimated from like compounds, by learned potentials and a fit to DFT's volumes"}, "ground_state": {"method": "r²SCAN+U", "program": "dft", "energy_above_hull_meV_per_atom": 0, "band_gap_eV": 1.72, "band_gap_with_spin_orbit_eV": 1.57, "magnetic_order": "ferromagnetic", "kind_of_order_is_decided_in_this_method": false}, "notes_on_the_results": {"notes": ["Both edges belong to the majority spin.", "HSE06 with spin–orbit coupling isn't set up here for magnets. The change that the coupling makes in r²SCAN+U would leave a gap of 2.90 eV, but what it does to this partly filled shell there needn't hold in HSE06.", "The remaining notes are on the crystal's structure and ground state.", "The magnetic order is undecided, since the lowest states are too close to rank with confidence. The spins lie 8.0 Å or more apart and hardly couple, so they would be paramagnetic at all but the lowest temperatures.", "The gap depends on the order: in r²SCAN+U and on the same k-points, another state, with opposed spins and no net moment, has a gap that is 0.09 eV wider.", "An order of the f orbitals strains the crystal by up to 0.3%, which is averaged out in the structure that is given."]}, "run_times": {"this_property": ["HSE06 single point with band energies, 2 runs (9 atoms, 3×3×3 k-mesh, bands at 4 k-points, spin-polarised): 2.3 to 2.8 min each on 32 vCPUs.", "PBEsol+U single point, 2 runs (9 atoms, 2×2×2 k-mesh, spin-polarised): 8 to 10 s each on 4 vCPUs (Intel Xeon).", "PBEsol+U search for the lowest filling of the orbitals (9 atoms, 2×2×2 k-mesh, spin-polarised, light settings): 27 s on 4 vCPUs (Intel Xeon).", "Together these used 2.8 vCPU-hours."]}}